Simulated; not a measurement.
{"formula": "Sr2Ir(OH)8", "space_group": "P2_1/c", "property": "dielectric response", "method": {"name": "r²SCAN finite displacements for the vibrations and the Born charges, by forces and Berry phases, and HSE06 perturbation theory for the electronic permittivity, at 0 K, in its magnetic order", "program": "dft", "known_error": "In our tests of this method on magnetic insulators in which HSE06 gave a value, most of them with a U, the electronic permittivity was typically 5% from the measured one (12 crystals, whose mean errors reached 10%), and the static one typically 7% (15, many measured at room temperature, whose mean errors reached 21%), but no tested crystal was molecular or hydrogen-bonded or had a moment on a 4d or 5d metal."}, "notes": ["Perturbation theory here doesn't take r²SCAN with spin, so the electronic permittivity is HSE06's, on the same structure.", "Harmonic stretches of bonds to H lie several per cent above the real ones.", "Any group that turns in the real crystal, and would add to the static permittivity, is held here in one orientation.", "The indices and the reflectance, at normal incidence, hold well below the gap and above the vibrations, and the polarisability is by Clausius and Mossotti's relation. A single permittivity is a mean over directions, and the single index and the reflectance follow from the mean electronic permittivity. The principal indices are listed lowest first, and the birefringence is their spread.", "Tensors have x along a and y in the plane of a and b, and a Born tensor is that of the atom at its site's listed position, with a row for each direction of the field. An element's sites are numbered in the structure's order.", "The listed frequencies are harmonic, at Γ and transverse, with each degenerate set given once. Stability away from Γ wasn't calculated.", "The values leave out spin–orbit coupling.", "The remaining notes are on the crystal's structure and ground state.", "The magnetic orders were compared without spin–orbit coupling, which is strong on Ir, and can change which is lowest.", "r²SCAN can choose the wrong magnetic order, or give one to a crystal that really has none."], "caution": "Some of these results are doubtful; see the notes after them.", "structure": {"cell": {"a": 5.966, "b": 11.012, "c": 5.955, "beta": 112.73}, "sites": [["Sr", "4e", 0.2768, 0.1263, 0.6065], ["Ir", "2a", 0, 0, 0], ["O", "4e", 0.0224, 0.1695, 0.8758], ["O", "4e", 0.1144, 0.5629, 0.2495], ["O", "4e", 0.3485, 0.0272, 0.2324], ["O", "4e", 0.4388, 0.7299, 0.4715], ["H", "4e", 0.1393, 0.695, 0.734], ["H", "4e", 0.2395, 0.6259, 0.3346], ["H", "4e", 0.3611, 0.7406, 0.0761], ["H", "4e", 0.411, 0.0912, 0.1607]], "relaxed_in": "r²SCAN", "starting_structure": "a measured one from the Crystallography Open Database"}, "values": {"static_permittivity": 8.25, "electronic_permittivity": 3.02, "ionic_permittivity": 5.22, "refractive_index": 1.74, "principal_refractive_indices": [1.726, 1.737, 1.755], "birefringence": 0.03, "reflectance_below_the_gap": 0.073, "electronic_polarisability_Å3_per_formula_unit": 17.4, "static_permittivity_tensor": [[7.36, 0, 0.74], [0, 8.51, 0], [0.74, 0, 8.86]], "electronic_permittivity_tensor": [[3.08, 0, -0.02], [0, 3.02, 0], [-0.02, 0, 2.98]], "born_charges_e": [{"site": "Sr", "mean": 2.5, "tensor": [[2.48, 0.15, -0.05], [0.19, 2.35, -0.08], [-0.04, -0.08, 2.67]]}, {"site": "Ir", "mean": 3.19, "tensor": [[3.43, 0.12, -0.53], [-0.13, 3.2, 0.23], [-0.38, 0.35, 2.95]]}, {"site": "O1", "mean": -1.42, "tensor": [[-1.0, -0.13, 0.2], [0, -2.04, 0.52], [0.06, 0.48, -1.2]]}, {"site": "O2", "mean": -1.67, "tensor": [[-1.87, -0.43, 0.44], [-0.42, -1.55, 0.25], [0.44, 0.27, -1.6]]}, {"site": "O3", "mean": -1.32, "tensor": [[-1.76, -0.04, -0.55], [0, -0.89, -0.24], [-0.51, -0.26, -1.32]]}, {"site": "O4", "mean": -1.65, "tensor": [[-1.68, -0.38, -0.29], [-0.19, -1.68, 0.03], [-0.14, 0.14, -1.57]]}, {"site": "H1", "mean": 0.49, "tensor": [[0.47, 0.19, 0.16], [0.33, 0.42, 0.28], [0.26, 0.21, 0.58]]}, {"site": "H2", "mean": 0.7, "tensor": [[0.81, 0.64, 0.45], [0.53, 1.02, 0.42], [0.21, 0.17, 0.26]]}, {"site": "H3", "mean": 0.38, "tensor": [[0.32, -0.1, 0.03], [-0.09, 0.33, 0], [0.01, -0.03, 0.49]]}, {"site": "H4", "mean": 0.4, "tensor": [[0.52, 0.16, -0.13], [0.12, 0.46, -0.03], [-0.1, 0.05, 0.22]]}], "infrared_active_frequencies_cm-1": [62, 68, 99, 110, 116, 123, 124, 137, 149, 176, 182, 184, 229, 267, 269, 288, 292, 294, 299, 302, 305, 322, 338, 345, 345, 389, 389, 478, 500, 504, 511, 531, 542, 542, 560, 603, 621, 692, 739, 867, 881, 989, 990, 1089, 1095, 1142, 1149, 1320, 1326, 2945, 2975, 3523, 3530, 3637, 3642, 3742, 3761], "permittivity_that_each_adds": [0.1, 0.25, 0.09, 0.22, 0.35, 0.06, 0.17, 0.59, 0.0, 0.4, 0.3, 0.63, 0.03, 0.02, 0.03, 0.18, 0.04, 0.17, 0.0, 0.08, 0.08, 0.07, 0.16, 0.0, 0.06, 0.08, 0.11, 0.23, 0.02, 0.14, 0.08, 0.0, 0.0, 0.05, 0.02, 0.02, 0.14, 0.0, 0.04, 0.01, 0.0, 0.03, 0.04, 0.02, 0.01, 0.0, 0.0, 0.0, 0.01, 0.03, 0.03, 0.0, 0.01, 0.0, 0.0, 0.0, 0.0], "other_optical_frequencies_cm-1": [85, 97, 97, 116, 120, 138, 148, 174, 175, 185, 189, 194, 211, 229, 232, 236, 267, 272, 288, 306, 310, 344, 382, 388, 433, 442, 515, 524, 531, 534, 582, 592, 608, 631, 699, 734, 855, 870, 935, 956, 1046, 1053, 1099, 1104, 1297, 1303, 2978, 2990, 3530, 3530, 3639, 3640, 3742, 3761], "highest_polar_longitudinal_frequency_cm-1": 3761}, "ground_state": {"method": "r²SCAN", "program": "dft", "energy_above_hull_meV_per_atom": 0, "magnetic_order": "ferromagnetic", "kind_of_order_is_decided_in_this_method": false}, "notes_on_the_results": {"notes": ["Of the 5.22 that the ions add to the mean permittivity, 0.63 comes from the vibration at 184 cm⁻¹ (kinetic energy 85% O and 13% Sr) and 0.59 from that at 137 cm⁻¹ (55% Sr, 32% Ir and 13% O). The lowest vibration that adds 0.1 or more is at 68 cm⁻¹ (46% Ir, 35% Sr and 18% O), and adds 0.25. The polar vibrations' mean frequency, weighted by what each adds and taken over inverse squares, is 156 cm⁻¹. That leaves out those under 68 cm⁻¹, which together add only 0.10.", "The lowest optical vibration's kinetic energy is 55% Ir, 23% O and 21% Sr, and the highest one's 94% H.", "Where the gap without exact exchange is narrow or closed, as it is here, HSE06's electronic permittivity can be far off.", "The structure's symmetry forbids piezoelectricity.", "For comparison, the crystal was relaxed again and calculated wholly in PBEsol, with a U of 2.5 eV on Ir. Its volume there is 2.2% smaller. Its gap on the k-mesh is then 1.12 eV. That gives a mean electronic permittivity of 3.47 and a static one of 9.45, with the lowest vibration at 59 cm⁻¹. That relaxation, and any run in PBEsol with phonons or Berry phases, count in this record's times, but not in its values.", "The remaining notes are on the crystal's structure and ground state.", "The magnetic order is undecided, since the lowest states are too close to rank with confidence.", "The gap depends on the order: in r²SCAN and on the same k-points, another state, with opposed spins and no net moment, has a gap that is 0.06 eV wider.", "Without a U, the gap in r²SCAN of a compound with moments on an open d shell can be several times too narrow."]}, "run_times": {"this_property": ["r²SCAN finite-difference Γ-point phonons with their ground state (38 atoms, 126 k-points, spin-polarised): 60 min on 16 vCPUs (Intel Xeon).", "r²SCAN single point with Berry-phase polarisation, 58 runs (38 atoms, 196 k-points, spin-polarised): 33 s to 4.3 min each on 16 vCPUs, summing to 2.1 h.", "HSE06 single point (38 atoms, 24 k-points, spin-polarised): 86 s on 16 vCPUs (Intel Xeon).", "HSE06 DFPT permittivity and Born charges with their ground state (38 atoms, 24 k-points, further k-points of its own for the field's response, spin-polarised): 11 min on 32 vCPUs (Intel Xeon).", "PBEsol+U single point, 2 runs (38 atoms, 24 k-points, spin-polarised): 15 to 23 s each on 4 vCPUs.", "PBEsol+U single point (38 atoms, 126 k-points, spin-polarised): 15 s on 16 vCPUs (AMD EPYC).", "PBEsol+U search for the lowest filling of the orbitals (38 atoms, 10 k-points, spin-polarised, light settings): 2.2 min on 4 vCPUs (Intel Xeon).", "PBEsol+U relaxation (38 atoms, 24 k-points, spin-polarised, 7 steps): 22 s on 16 vCPUs (AMD EPYC).", "PBEsol+U single point with band energies, 2 runs (38 atoms, 126 k-points, spin-polarised): 29 s (bands at 97 k-points) and 29 s (bands at 55 k-points) on 16 vCPUs (AMD EPYC).", "PBEsol+U DFPT Γ-point phonons, permittivity and Born charges with their ground state (38 atoms, 90 k-points, further k-points of its own for the field's response, spin-polarised): 14 min on 16 vCPUs (Intel Xeon).", "Together these used 60 vCPU-hours."]}}